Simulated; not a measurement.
{"formula": "Zn4TeSe3", "space_group": "R3m", "property": "thermal expansion", "method": {"name": "the quasi-harmonic approximation to first order (Grüneisen's relation), by finite displacements in r²SCAN+rVV10", "program": "The DFT code for the forces and stresses, with our own scripts for the phonons and their sums", "known_error": "In our test of r²SCAN on 31 insulators without moments, mostly simple and all bonded in three dimensions, the mean coefficient near 300 K was typically 9% from the measured one, and nine in ten were within 20%, while the seven whose axes were compared, all uniaxial, were typically 1 × 10⁻⁶/K off along an axis and 4 at worst, which a crystal that expands more may exceed."}, "notes": ["The phonons are frozen waves at 7 special wavevectors, in supercells of up to 32 atoms, with the crystal pulled and pushed by up to 0.8%.", "The modes and the stiffness are kept as at 0 K, so above 300 K a real crystal's coefficient usually rises further than these do.", "The full quasi-harmonic approximation, which lets the crystal soften as it swells and here, as a simplification, takes each frequency as a straight line in the strain, tends to overshoot in insulators.", "The listed modes are at the volume of 0 K, and their Grüneisen parameters are for pressure from all sides. A single mode's is less sure than a group's, above all at a low frequency.", "Left out are defects, melting and other changes of phase, and any anharmonicity beyond the modes' shift with strain.", "A mean coefficient is over the directions, and at one temperature unless a range is named. The bulk moduli are Reuss's bound. Those at 0 and 300 K are the static lattice's at those temperatures' volumes, so they have only the softening that comes from swelling. The modes are grouped by frequency, and their Grüneisen parameters are weighted by heat capacity. Those, the thermal pressures and any compliances are at the volume of 0 K with zero-point motion, and the mean coefficient is the thermal pressure over three times the modulus there.", "Wavevectors q are in the reciprocal axes of the conventional cell.", "The values leave out spin–orbit coupling.", "The remaining notes are on the crystal's structure and ground state.", "Without spin–orbit coupling, a narrow gap in r²SCAN+rVV10 of a compound of Sb, Te, Hg or Tl can be too wide as well as too narrow.", "With spin–orbit coupling a gap in r²SCAN+rVV10 is usually too narrow, so it needn't be nearer the real one than the gap without."], "structure": {"cell": {"a": 4.07, "c": 39.843}, "sites": [["Zn", "3a", 0, 0, 0], ["Zn", "3a", 0, 0, 0.2418], ["Zn", "3a", 0, 0, 0.4943], ["Zn", "3a", 0, 0, 0.7469], ["Te", "3a", 0, 0, 0.3077], ["Se", "3a", 0, 0, 0.061], ["Se", "3a", 0, 0, 0.5557], ["Se", "3a", 0, 0, 0.8083]], "relaxed_in": "r²SCAN+rVV10", "starting_structure": "a calculated one from the Alexandria database"}, "values": {"mean_linear_expansion_at_300_K_1e-6_per_K": 7.6, "expansion_by_axis_at_300_K_1e-6_per_K": {"a": 7.9, "b": 7.9, "c": 7.0}, "thermal_pressure_by_axis_at_300_K_MPa_per_K": {"a": 1.4, "b": 1.4, "c": 1.4}, "compliances_at_0_K_per_TPa": {"S11 + S12": 7.94, "S13": -2.51, "S33": 10.3}, "mean_linear_expansion_by_temperature_1e-6_per_K": {"100 K": 3.9, "200 K": 6.8, "300 K": 7.6, "400 K": 7.9, "500 K": 8.0, "700 K": 8.1, "1000 K": 8.2, "1300 K": 8.2}, "mean_linear_expansion_from_300_to_1000_K_1e-6_per_K": 8.0, "fully_quasi_harmonic_expansion_at_300_K_1e-6_per_K": 7.9, "mean_gruneisen_parameter_at_300_K": 0.85, "mean_frequency_by_third_of_the_modes_cm-1": {"lowest": 65, "middle": 166, "highest": 211}, "gruneisen_parameter_by_third_of_the_modes": {"lowest": -0.5, "middle": 1.5, "highest": 1.7}, "part_of_mean_expansion_by_third_of_the_modes_1e-6_per_K": {"lowest": -1.5, "middle": 4.4, "highest": 4.7}, "thermal_pressure_at_300_K_MPa_per_K": 1.4, "zero_point_swelling_percent_of_volume": 0.39, "volume_at_300_K_Å3_per_atom": 24.0, "density_at_300_K_g_per_cm3": 5.41, "static_bulk_modulus_GPa": 63, "bulk_modulus_at_0_K_GPa": 62, "bulk_modulus_at_300_K_GPa": 61, "heat_capacity_at_constant_pressure_at_300_K_J_per_K_mol_atoms": 23.9, "specific_heat_at_300_K_J_per_g_K": 0.305, "calculated_wavevectors": [{"at": "q = (0, 0, 3/2)", "percent_of_zone": 6.2, "modes_as_cm-1_and_gruneisen_parameter": [[24, -0.4], [24, -0.4], [25, -0.4], [25, -0.4], [46, -1.4], [46, -1.4], [52, -1.1], [52, -1.1], [55, 1.1], [59, 1.2], [143, 0.9], [151, 0.9], [195, 1.95], [195, 1.95], [196, 2.04], [196, 2.04], [197, 2.1], [197, 2.1], [200, 1.33], [201, 1.42], [201, 1.42], [225, 1.37], [239, 1.18], [244, 1.17]]}, {"at": "q = (0, 1/4, 5/4)", "percent_of_zone": 25.0, "modes_as_cm-1_and_gruneisen_parameter": [[41, -0.9], [49, -0.4], [52, -0.6], [55, -0.2], [61, -0.7], [66, -0.7], [77, -0.1], [88, 0.1], [99, 1.3], [114, 1.1], [141, 1.1], [148, 1.1], [182, 1.76], [194, 2.08], [195, 2.15], [197, 2.18], [200, 1.66], [202, 1.49], [202, 1.77], [208, 1.72], [213, 1.51], [220, 1.57], [226, 1.28], [233, 1.28]]}, {"at": "q = (1/4, 0, 1)", "percent_of_zone": 12.5, "modes_as_cm-1_and_gruneisen_parameter": [[40, -0.8], [41, -0.8], [54, -0.9], [57, -0.5], [61, -0.5], [66, -0.8], [80, 0.0], [87, 0.1], [107, 1.2], [109, 1.3], [135, 1.1], [151, 1.1], [182, 1.76], [194, 2.1], [195, 2.13], [197, 2.18], [201, 1.7], [202, 1.65], [202, 1.5], [207, 1.66], [213, 1.66], [221, 1.59], [226, 1.22], [232, 1.3]]}, {"at": "q = (1/2, 0, 1/2)", "percent_of_zone": 6.2, "modes_as_cm-1_and_gruneisen_parameter": [[46, -2.0], [60, -1.0], [62, -0.5], [66, -1.0], [69, -0.5], [71, -0.9], [74, -0.4], [80, -0.5], [148, 0.9], [156, 1.1], [165, 1.1], [172, 1.27], [192, 1.39], [195, 2.19], [196, 1.78], [197, 2.23], [197, 1.62], [199, 2.25], [201, 1.79], [204, 1.33], [205, 1.54], [211, 1.69], [212, 1.65], [224, 1.76]]}, {"at": "q = (0, 1/2, 1)", "percent_of_zone": 12.5, "modes_as_cm-1_and_gruneisen_parameter": [[45, -2.0], [50, -1.4], [60, -1.2], [65, -1.2], [68, -0.8], [70, -0.9], [84, -0.1], [85, 0.0], [147, 1.2], [149, 1.1], [166, 0.8], [181, 1.37], [190, 1.47], [194, 1.65], [195, 2.19], [196, 2.23], [196, 1.73], [199, 2.24], [200, 1.6], [204, 1.47], [205, 1.55], [209, 1.78], [213, 1.63], [225, 1.74]]}, {"at": "q = (1/4, 1/4, 3/4)", "percent_of_zone": 25.0, "modes_as_cm-1_and_gruneisen_parameter": [[57, -0.8], [62, -0.8], [67, -0.7], [76, -0.2], [80, -0.1], [83, 0.1], [86, 0.0], [91, -0.2], [136, 1.1], [144, 1.2], [155, 1.2], [166, 1.3], [176, 1.48], [189, 1.77], [194, 1.76], [196, 1.89], [198, 1.63], [201, 1.99], [206, 1.8], [207, 1.9], [210, 1.78], [214, 1.53], [216, 1.67], [224, 1.73]]}, {"at": "q = (1/4, 1/4, 3/2)", "percent_of_zone": 12.5, "modes_as_cm-1_and_gruneisen_parameter": [[59, -0.7], [64, -0.6], [71, -0.4], [73, -0.4], [79, -0.2], [82, 0.1], [87, 0.0], [91, -0.1], [137, 1.1], [141, 1.2], [157, 1.3], [164, 1.3], [179, 1.57], [188, 1.58], [194, 1.81], [196, 1.92], [198, 1.68], [201, 2.01], [206, 1.81], [207, 1.86], [211, 1.8], [215, 1.48], [216, 1.69], [224, 1.74]]}]}, "ground_state": {"method": "r²SCAN+rVV10", "program": "dft", "energy_above_hull_meV_per_atom": 23, "magnetic_order": "none"}, "notes_on_the_results": {"notes": ["As a check, a set that samples the zone more coarsely (2 special wavevectors, in supercells of up to 32 atoms) gives a mean coefficient of 8.0 × 10⁻⁶/K and a mean Grüneisen parameter of 0.90, both at 300 K. Along an axis the two sets' coefficients differ by up to 0.6 × 10⁻⁶/K. Both sets were chosen by the learned potentials PET-OMAD and PET-MAD, which give 8.3 and 9.5 × 10⁻⁶/K for the mean coefficient at 300 K, on structures that the potentials relaxed and DFT didn't.", "In the coarser set of wavevectors, the Grüneisen parameters of the groups of modes differ by up to 0.10, and their mean frequencies by up to 4%.", "Modes with a negative Grüneisen parameter cancel 18% of what the rest adds to the mean coefficient. In the coarser set that share is 14%.", "In DFT the crystal has no imaginary mode at the wavevectors that were calculated for these numbers, near the volume that zero-point motion gives it. It is stable throughout the zone in the learned potentials PET-OMAD, PET-MAD and PET-OMat, on structures that the potentials relaxed and DFT didn't.", "A separate calculation of its harmonic spectrum, by frozen waves, found no imaginary mode at its own wavevectors."]}, "run_times": {"this_property": ["The learned potential PET-OMAD, relaxation, and quasi-harmonic phonons in supercells (8-atom unit cell): 85 s on 4 vCPUs (Intel Xeon).", "The learned potential PET-MAD, relaxation, and quasi-harmonic phonons in supercells (8-atom unit cell): 2.1 min on 4 vCPUs (Intel Xeon).", "The learned potential PET-OMat, relaxation, and quasi-harmonic phonons in supercells (8-atom unit cell): 85 s on 4 vCPUs (Intel Xeon).", "r²SCAN+rVV10 single point (8 atoms, 128 k-points): 19 s on 4 vCPUs (AMD EPYC).", "r²SCAN+rVV10 single point, 23 runs (8 atoms, 128 k-points): 10 to 28 s each on 4 vCPUs (AMD EPYC), summing to 6.8 min.", "r²SCAN+rVV10 single point, 432 runs: from 11 s (16 atoms, 64 k-points) to 45 s (32 atoms, 36 k-points) on 16 vCPUs (AMD EPYC), summing to 3.3 h.", "Together these used 53 vCPU-hours."]}}